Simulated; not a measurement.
{"formula": "ScAuZnGa", "space_group": "F-43m", "property": "plasma frequency and Fermi velocity", "method": {"name": "r²SCAN", "program": "The DFT code and BoltzTraP2 26.3.1", "known_error": "In our tests on 28 metals, its plasma frequencies missed the measured ones by 13% in the median and were mostly too high, most of all in the magnets Fe and FeSn, at 1.7 and 2.6 times the measured."}, "notes": ["BoltzTraP2 interpolated the bands from 256 irreducible k-points. The sums over the Fermi surface are at 300 K, without spin–orbit coupling. The plasma frequency is Drude's, unscreened. All electrons are taken to have one mean free path λ, which isn't calculated. Correlations that make electrons heavier are left out."], "values": {"plasma_frequency_eV": 5.94, "rms_fermi_velocity_1e5_m_per_s": 9.36, "resistivity_times_mean_free_path_1e-16_ohm_m2": 13.1}, "structure": {"cell": {"a": 6.48}, "sites": [["Sc", "4a", 0, 0, 0], ["Au", "4c", 0.25, 0.25, 0.25], ["Zn", "4b", 0.5, 0.5, 0.5], ["Ga", "4d", 0.75, 0.75, 0.75]], "relaxed_in": "r²SCAN", "starting_structure": "a calculated one from the Alexandria database"}, "ground_state": {"method": "r²SCAN", "program": "dft", "energy_above_hull_meV_per_atom": 114, "magnetic_order": "none"}, "notes_on_the_results": {"notes": ["On their own k-mesh, these sums have 0.26 states per eV and atom at the Fermi level."]}, "run_times": {"this_property": ["r²SCAN single point with band energies, 5 runs (4 atoms, 9×9×9 k-mesh): from 8 s (bands at 256 k-points) to 15 s (bands at 320 k-points) on 4 vCPUs (AMD EPYC), summing to 52 s.", "BoltzTraP2, band interpolation and Boltzmann transport, 3 runs (4 atoms, 2 bands): from 5 s (47 irreducible k-points) to 8 s (256 irreducible k-points) on 4 vCPUs (Intel Xeon), summing to 19 s.", "Together these used 4.7 vCPU-minutes."]}}